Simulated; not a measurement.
{"formula": "KB3O5", "space_group": "P2_1/c", "property": "relaxed structure and ground state", "method": {"name": "PBEsol", "program": "VASP 6.6.1", "in_general": "The crystal is relaxed with density functional theory in VASP, a plane-wave PAW code, using PBEsol, a GGA functional, with spin. DFT starts from a learned potential's guess (PET-MAD or PET-OMat) where that lies near the starting structure, and from the starting structure too where the guess goes far. A few collinear magnetic orders are tried wherever a moment survives, and the relaxation keeps the starting symmetry unless such an order lowers it. All this is at 0 K, for perfectly ordered crystals, without zero-point energy, spin–orbit coupling, a Hubbard U or long-range dispersion forces. VASP gives the energies, forces and stresses, and our own optimiser moves the atoms and the cell, with the stress corrected for the finite cutoff."}, "structure": {"cell": {"a": 9.33, "b": 6.667, "c": 21.146, "beta": 94.15}, "sites": [["K", "4e", 0.0699, 0.0369, 0.2598], ["K", "4e", 0.2352, 0.6951, 0.5366], ["K", "4e", 0.4048, 0.6833, 0.3829], ["B", "4e", 0.0153, 0.202, 0.1122], ["B", "4e", 0.1078, 0.1416, 0.899], ["B", "4e", 0.1492, 0.0048, 0.4202], ["B", "4e", 0.1993, 0.0745, 0.6671], ["B", "4e", 0.2562, 0.2416, 0.5712], ["B", "4e", 0.331, 0.2489, 0.9637], ["B", "4e", 0.353, 0.6989, 0.2161], ["B", "4e", 0.4182, 0.01, 0.2801], ["B", "4e", 0.4872, 0.2107, 0.3725], ["O", "4e", 0.0203, 0.0031, 0.8685], ["O", "4e", 0.0663, 0.1567, 0.3902], ["O", "4e", 0.079, 0.1928, 0.6692], ["O", "4e", 0.114, 0.6928, 0.9138], ["O", "4e", 0.1197, 0.1866, 0.0632], ["O", "4e", 0.2195, 0.9217, 0.7089], ["O", "4e", 0.2305, 0.0953, 0.9345], ["O", "4e", 0.2695, 0.0477, 0.4581], ["O", "4e", 0.2981, 0.1171, 0.6224], ["O", "4e", 0.3231, 0.8657, 0.2584], ["O", "4e", 0.3602, 0.2075, 0.0316], ["O", "4e", 0.3858, 0.0904, 0.3387], ["O", "4e", 0.3923, 0.7265, 0.6543], ["O", "4e", 0.4662, 0.2294, 0.9328], ["O", "4e", 0.4656, 0.572, 0.249]], "relaxed_in": "PBEsol", "starting_structure": "one from the Crystallography Open Database (Filatov et al., 2004), in which we moved two misplaced O atoms to complete its borate groups", "before_relaxation": {"space_group": "P2_1/c", "cell": {"a": 9.319, "b": 6.648, "c": 21.094, "beta": 94.38}, "sites": [["K", "4e", 0.0681, 0.0364, 0.2601], ["K", "4e", 0.2305, 0.6987, 0.5378], ["K", "4e", 0.4034, 0.6857, 0.3836], ["B", "4e", 0.0176, 0.2026, 0.112], ["B", "4e", 0.106, 0.1423, 0.9003], ["B", "4e", 0.1471, 0.0038, 0.4208], ["B", "4e", 0.2006, 0.0729, 0.6672], ["B", "4e", 0.255, 0.2394, 0.5708], ["B", "4e", 0.3315, 0.2496, 0.9634], ["B", "4e", 0.3526, 0.7031, 0.2159], ["B", "4e", 0.4161, 0.0157, 0.279], ["B", "4e", 0.4854, 0.2147, 0.3722], ["O", "4e", 0.0178, 0.0047, 0.8698], ["O", "4e", 0.0616, 0.157, 0.3927], ["O", "4e", 0.0824, 0.194, 0.6693], ["O", "4e", 0.1127, 0.6931, 0.9129], ["O", "4e", 0.1206, 0.1919, 0.0627], ["O", "4e", 0.2214, 0.916, 0.7075], ["O", "4e", 0.2298, 0.0962, 0.9343], ["O", "4e", 0.2695, 0.0461, 0.4576], ["O", "4e", 0.2992, 0.1155, 0.6224], ["O", "4e", 0.3292, 0.8743, 0.2507], ["O", "4e", 0.36, 0.2093, 0.0316], ["O", "4e", 0.3835, 0.098, 0.3376], ["O", "4e", 0.3934, 0.7232, 0.6542], ["O", "4e", 0.4656, 0.2299, 0.9328], ["O", "4e", 0.4668, 0.5771, 0.2489]]}}, "values": {"volume_Å3_per_atom": 12.15, "density_g_per_cm3": 2.3, "formation_energy_eV_per_atom": -2.477, "band_gap_eV": 5.28, "least_direct_gap_eV": 5.28, "magnetic_order": "none"}, "notes_on_the_results": {"notes": ["Relaxed KB₃O₅: space group P2_1/c, 108 atoms in the primitive cell, 12.15 Å³ per atom, 2.30 g/cm³", "Neighbours: K1 has 7 O (6 at 2.61 to 2.87 and 1 at 3.30 Å) [2 more O at 3.56 to 3.59 Å]. K2 has 10 O (7 at 2.80 to 2.93 and 3 at 3.38 to 3.47 Å) [1 more O at 3.80 Å]. K3 has 10 O at 2.74 to 3.45 Å [1 more O at 3.79 Å]. B1, B6 and B7 have 4 O at 1.47 to 1.49 Å. B2, B3, B4, B5, B8 and B9 have 3 O at 1.35 to 1.41 Å. O1, O5, O6 and O15 have 2 B at 1.35 to 1.48 Å (122 to 130° apart) and 1 K at 2.79 to 3.02 Å. O2, O12 and O13 have 2 B at 1.36 to 1.47 Å (119 to 122° apart) and 2 K (1 at 2.80 to 2.87 and 1 at 3.30 to 3.45 Å). O3, O7 and O11 have 2 B at 1.36 to 1.49 Å (118 to 124° apart) and 2 K at 2.61 to 2.93 Å. O4, O8 and O14 have 2 B at 1.36 to 1.47 Å (123 to 133° apart) and 2 K at 2.82 to 3.21 Å. O9 has 2 B at 1.40 Å (119° apart) and 2 K at 3.08 and 3.38 Å. O10 has 2 B at 1.37 and 1.47 Å (126° apart) and 2 K at 2.63 and 2.95 Å. The shortest K–B distance is 3.09 Å and K–K 3.59 Å.", "DFT ends in this structure both from the starting structure and from a learned potential's guess.", "Formation energy: −2.477 eV per atom, from bcc K (space group Im-3m), α-rhombohedral B (space group R-3m) and O₂ molecules.", "Magnetism: no moments survive from a start with parallel spins.", "Band gap (PBEsol): 5.28 eV, direct, at Γ."]}, "run_times": {"this_calculation": ["The learned potential PET-MAD, first guess at the structure, which DFT may not use (108 atoms): 45 s on 4 vCPUs (AMD EPYC).", "VASP, PBEsol single point, 3 runs (108 atoms): from 14 min to 67 min (both of those: 6 k-points, spin-polarised, light settings) on 32 vCPUs (AMD EPYC), summing to 99 min.", "The learned potential PET-OMat, finite-difference Hessian to precondition DFT's relaxation, 2 runs (108 atoms): 83 s to 1.8 min each on 4 vCPUs (AMD EPYC).", "VASP, PBEsol relaxation, 2 runs (108 atoms): 45 min (6 k-points, 5 steps) and 48 min (4 k-points, 8 steps) on 32 vCPUs (AMD EPYC).", "VASP, PBEsol single point with band energies (108 atoms, 8 k-points, bands at 59 k-points): 97 min on 32 vCPUs (AMD EPYC).", "Together these used 154 vCPU-hours."]}}